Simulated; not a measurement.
{"formula": "SrPdGe", "space_group": "P2_13", "property": "optical response and colour of a metal", "method": {"name": "r²SCAN", "program": "dft", "known_error": "In our tests on 21 metals, its reflectance near 633 nm missed the measured one by 4 percentage points in the median, but by 19 to 28 in copper, TiN and AuAl₂, and in an earlier test by 38 in VN."}, "notes": ["The spectrum is that of independent particles, without local fields or spin–orbit coupling. The free electrons' damping isn't calculated, but taken as 0.1 eV. The transitions between bands are smeared by 0.1 eV, and their lifetimes, which would smooth peaks and dips, are left out.", "A reflectance is a flat surface's at normal incidence, and the colour is that of its mirror reflection in daylight. They and ε are means over polarisations. The film is free-standing and has that mean ε, and the sunlight is AM1.5G. The sphere is far smaller than the wavelength, and a value for a range is a mean over photon energy. The dip is the lowest clear local minimum from 390 to 750 nm, and its place is only rough.", "The lowest plasmon is taken as the first energy at which ε₁ rises through zero with an ε₂ under 2, or under 5 if that zero is sharp. The strongest peak of energy loss can lie far higher. Over 8 eV ε₁ often grazes zero, so the plasmon can be many eV wide, and another zero could have counted. Its energy hasn't been tested against measurement."], "values": {"unscreened_plasma_energy_of_free_electrons_eV": 2.47, "lowest_plasmon_eV": 11.96, "interband_onset_eV": null, "reflectance_percent": {"450 nm": 50, "550 nm": 52, "633 nm": 50, "650 nm": 51}, "permittivity_at_633_nm": {"ε1": 0.19, "ε2": 16}, "dip_in_reflectance": {"wavelength_nm": 440, "reflectance_percent": 50}, "interband_ε2": {"0.5 eV": 40, "0.75 eV": 41, "1 eV": 31, "1.25 eV": 22, "1.5 eV": 16, "2 eV": 16, "3 eV": 9.9, "5 eV": 5.2}, "colour_CIELAB": {"L*": 77, "a*": -3, "b*": -1, "C*": 3}, "sunlight_absorbed_by_an_opaque_piece_percent": 47, "daylight_through_a_10_nm_film_percent": 27, "absorption_of_a_small_sphere_in_water_um2_per_um3": {"400 to 700 nm": 20, "700 to 1350 nm": 6.8}, "mean_interband_ε2_from_800_to_2500_nm": 30}, "structure": {"cell": {"a": 6.635}, "sites": [["Sr", "4a", 0.1199, 0.1199, 0.1199], ["Pd", "4a", 0.8369, 0.8369, 0.8369], ["Ge", "4a", 0.4186, 0.4186, 0.4186]], "relaxed_in": "r²SCAN", "starting_structure": "a calculated one, made by putting other elements into a structure from the Materials Project or the Crystallography Open Database and relaxing it with the learned potential PET-OMat"}, "ground_state": {"method": "r²SCAN", "program": "dft", "energy_above_hull_meV_per_atom": 0, "magnetic_order": "none"}, "notes_on_the_results": {"notes": ["The mean ε₁ first rises through zero at 0.33 eV, but with an ε₂ of 43 that is too damped to count as a plasmon. The lowest zero that is sharp, or has little loss, is the plasmon at 11.96 eV.", "Up to 8 eV, the mean ε₂ of the transitions between bands has a local peak of 45 at 0.6 eV. It is already over 1 at 0.3 eV, the lowest energy that is looked at, so no onset is given. A clear window, in which it stays under 1 just above the plasmon, is looked for only where the plasmon lies under 5 eV.", "The absorption of a small sphere of it in water has no strong, clear peak between 0.5 and 5 eV, but rises to 79 μm² per μm³ by 5 eV. The sphere's plasmon needs ε₁ near −3.5 and a small ε₂."]}, "run_times": {"this_property": ["r²SCAN single point with independent-particle optics (12 atoms, 250 k-points, 207 bands, k·p interpolation between the k-points): 2.3 min on 4 vCPUs (AMD EPYC)."]}}